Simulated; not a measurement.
{"property": "XPS core-level shifts at a defect", "host": "zinc-blende ZnSe", "formula": "ZnSe", "space_group": "F-43m", "defect": "a vacancy of Zn", "symbol": "v_Zn(-2)", "charge": -2, "series": ["Core-level shifts of the host's atoms around native defects in zinc-blende ZnSe"], "method": "Every value is calculated by DFT, and not measured, in the plane-wave PAW program VASP 6.6.1. The cell has 216 sites, on a lattice from r²SCAN in our DFT code, with one mean-value k-point, a cutoff of 320 eV, a finer grid for the density than usual and the PAW files Se_GW and Zn. The start is the lowest state of this charge in an earlier search of many sites, shapes and spins, in r²SCAN and HSE06. Its relaxation is in the meta-GGA r²SCAN, as a closed shell. That state's bonds, charges and core levels are used to choose at most three atoms, within 5.5 Å of the defect. On that structure, r²SCAN, the screened hybrid HSE06 and the GGA PBEsol give each one's binding energy as the difference of two total energies (ΔSCF), without and with a whole core hole. Its electron leaves the cell, the valence electrons relax, and the atoms and the other core electrons are held. The hole has no spin, and there is no spin–orbit coupling. Such an energy holds a constant of the PAW file, so only its shift is given, from a reference in the same supercell. Our own code aligns each cell with the perfect one by its far atoms' core levels, and takes out the potential of a charged defect's images, as Kumagai and Oba's point charges (Phys. Rev. B 89, 195205) in the crystal's calculated static permittivity. Bader charges are from critic2, with the smooth valence density summed in the whole density's basins, so they can differ from all-electron ones. The warm-ups start from neutral atoms' density, which in a charged cell draws a harmless warning from VASP's mixer (BRMIX).", "definitions": "A positive shift is to a higher binding energy. It's that between two peaks of one sample, with one Fermi level, in the limit of few defects. A defect that moves the Fermi level also moves all the peaks together, which isn't counted. A charged defect's own potential is counted, with no screening by free carriers or by a nearby defect of the other sign. The initial-state part is from the Kohn–Sham core level in the ground state, and the screening part is the rest, which is negative where the electrons screen the hole better than at the reference. The final state is the one that an SCF with a closed shell reached, and there are no satellites, widths or intensities. Few atoms lie beside a dilute defect, so a shift doesn't show that its peak could be seen. A small v is a vacancy.", "lab_check": "This method missed its lab check, whose mark was a mean miss of 25%. On 36 shifts of a host's atom with one or two known bonds changed, r²SCAN's mean miss was 0.63 eV, or 56% of the measured shifts' mean size (59% in HSE06 and 52% in PBEsol). Of the 34 that were measured at 0.3 eV or more, it gave 33 the right sign and 1 almost no shift, but it gave the smaller shift of Si–H in silicon the wrong sign. All are lines of O, C, Si, Ge or As, so no metal's line was checked, and none was measured at a lone defect in a bulk crystal. They are of the same bond at a surface, at an interface or in a film, where its strain, screening and charge differ. Our shift was too large in 13 of the 14 where our defect was charged (mostly O–H), and too small in 15 of the 22 where it was neutral. On 6 shifts between two forms of a guest, mostly in heavily doped or implanted samples, r²SCAN's mean miss was 2.55 eV (89%), with every sign right. Most of that miss is from two shifts in SiO₂ between forms of opposite charge, which it made about 2.5 times too large.", "known_error": "In our tests in r²SCAN, a cell about twice as large moved 35 shifts at 16 charged defects by a mean 0.02 eV (1.5% of their mean size) and at most 0.08, and 12 shifts at 6 neutral ones by a mean 0.04 eV (6%) and at most 0.15, at a deep defect in silicon. A cutoff of 600 eV with harder PAW files for the light elements moved 20 shifts by a mean 0.01 eV (0.7%). Like atoms' core levels in the perfect cells differ by up to 0.04 eV, and mostly by under 0.01, so a shift of under 0.1 eV means little. Searching 61 defects again, with three times the random moves, found a lower state at 7 of their 183 stable charges (4%).", "lines": [{"line": "Se 3d", "atom": "Se4", "which": "the Se whose bonds the defect changes most, or one of several such, which is on or near a site of its own, 2.3 Å from the nearest part of the defect", "neighbours_in_r²SCAN": "3 Zn at 2.38 Å", "Bader_charge_in_r²SCAN_e": -0.73, "against": "the line of Se in the perfect crystal", "shift_eV": {"r²SCAN": -1.35, "HSE06": -1.4, "PBEsol": -1.25}, "agreement_between_methods": "The three methods agree on the sign. They span 0.15 eV, or 11% of their mean size.", "parts_in_r²SCAN_eV": {"initial_state": -1.38, "screening": 0.03}, "alignment_and_images_included_in_r²SCAN_eV": -0.51, "reference_sites_in_r²SCAN": [{"neighbours": "4 Zn at 2.45 Å", "Bader_charge_e": -0.8}]}, {"line": "Zn 2p", "atom": "Zn15", "which": "of the Zn at and around the defect, the one with the largest initial-state shift, which is on or near a site of its own, 3.9 Å from the nearest part of the defect", "neighbours_in_r²SCAN": "4 Se at 2.38 to 2.49 Å", "Bader_charge_in_r²SCAN_e": 0.79, "against": "the line of Zn in the perfect crystal", "shift_eV": {"r²SCAN": -0.79, "HSE06": -0.81, "PBEsol": -0.74}, "agreement_between_methods": "The three methods agree on the sign. They span 0.07 eV, or 9% of their mean size.", "parts_in_r²SCAN_eV": {"initial_state": -0.79, "screening": 0.0}, "alignment_and_images_included_in_r²SCAN_eV": -0.5, "reference_sites_in_r²SCAN": [{"neighbours": "4 Se at 2.45 Å", "Bader_charge_e": 0.8}]}], "structure_in_r²SCAN": {"shape": "A 4-fold site of Zn is empty.", "largest_force_eV_per_Å": 0.02, "triplet_above_the_closed_shell_at_this_structure_and_k_point_eV": 2.28, "nearest_and_most_shifted_atoms": {"columns": "atom, x, y and z (Å from the defect's middle), Bader charge (e), and initial-state shift (eV; Se 3d and Zn 2p) from its own site in the perfect crystal, or for one of the defect's own atoms from its reference", "rows": ["Se1 -1.328 -1.328 1.327 -0.73 -1.37", "Se2 -1.330 1.329 -1.329 -0.73 -1.38", "Se3 1.330 1.330 1.332 -0.73 -1.38", "Se4 1.331 -1.332 -1.330 -0.73 -1.38", "Zn5 -2.764 -0.075 2.762 +0.79 -0.79", "Zn6 -0.075 2.763 -2.763 +0.79 -0.79", "Zn7 -0.076 -2.763 2.764 +0.79 -0.79", "Zn8 2.763 2.764 0.077 +0.79 -0.79", "Zn9 -2.764 -2.763 0.075 +0.79 -0.79", "Zn10 -2.764 0.075 -2.764 +0.79 -0.79", "Zn11 -2.764 2.764 -0.077 +0.79 -0.79", "Zn12 2.765 -0.077 -2.764 +0.79 -0.79", "Zn13 0.076 2.764 2.765 +0.79 -0.79", "Zn14 0.076 -2.765 -2.764 +0.79 -0.79", "Zn15 2.765 -2.766 -0.074 +0.79 -0.79", "Zn16 2.765 0.076 2.766 +0.79 -0.79"]}, "primitive_cell_Å": ["2.8333 -2.8333 0.0000", "-2.8333 0.0000 -2.8333", "2.8333 2.8333 0.0000"], "supercell_matrix": [[-3, 0, 3], [-3, 0, -3], [-3, -6, -3]], "nearest_image_Å": 17}, "run_times": ["r²SCAN relaxation in VASP, with core levels and a triplet's single point (215 atoms): 2,513 s on 16 vCPUs (Intel Xeon).", "r²SCAN relaxation of the perfect cell in VASP, with core levels (216 atoms): 1,270 s on 16 vCPUs (AMD EPYC).", "r²SCAN single point in VASP, and its Bader charges in critic2, 2 runs (215 to 216 atoms): 962 to 1,433 s each on 16 vCPUs (AMD EPYC, Intel Xeon).", "r²SCAN single points without a core hole and with each, in VASP, from a semilocal warm-up, 3 runs (215 to 216 atoms): 1,303 to 3,809 s each on 16 vCPUs (AMD EPYC, Intel Xeon).", "HSE06 single point without a core hole, in VASP, from a semilocal warm-up, 2 runs (215 to 216 atoms): 4,246 to 6,090 s each on 16 vCPUs (Intel Xeon).", "HSE06 single point with a core hole, in VASP, from a semilocal warm-up, 4 runs (215 to 216 atoms): 4,255 to 6,619 s each on 16 vCPUs (AMD EPYC, Intel Xeon).", "PBEsol single points without a core hole and with each, in VASP, from a semilocal warm-up, 3 runs (215 to 216 atoms): 919 to 1,266 s each on 16 vCPUs (AMD EPYC, Intel Xeon).", "PBEsol single point without a core hole, in VASP, from a semilocal warm-up (216 atoms): 450 s on 16 vCPUs (AMD EPYC)."]}